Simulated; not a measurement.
{"film": "amorphous In–Zn oxide (In:Zn = 1:3)", "defect": "one added H", "method": "Plane-wave PAW DFT in VASP 6.6.1, with the potentials In_d, Ga_d_GW, Zn, O and H, at 450 eV, in a periodic amorphous cell of about 72 metal atoms, made self-consistent at the one k-point (¼, ¼, ¼). Each run begins with a rough one in PBEsol, which in a charged cell gives a BRMIX warning, as it starts from neutral atoms. Every run is a single point at a structure that r²SCAN relaxed in our DFT code, in a cell that a learned potential had quenched. A defect's structure is a minimum from a search about one site. It needn't be the lowest there, nor its charge the stable one. The cell has one defect for about 100 O, and a uniform background cancels any charge. Its O are matched to the perfect film's by the least movement, which also names any vacant site, and a distance from the defect is from the nearest of that site and its H. r²SCAN and LAK are meta-GGAs, and HSE06 is a screened hybrid. A shift is a core electron's binding energy, as XPS sees it, less its element's mean in the perfect cell. An initial-state shift has no hole, and is that of the depth of r²SCAN's 1s level, for the metals too. A shift with the hole comes from the cost in total energy of taking an electron from one atom's O 1s, In 3d, Ga 2p or Zn 2p shell and out of the cell, while the valence electrons relax, without spin, and the atoms and the other core electrons are held. That cost less the 1s level's depth is set against its mean over eight O, or two atoms of that metal, drawn at random from the perfect cell, and the difference is added to the initial-state shift. A defect's cell is aligned with the perfect one on the levels of the half of the atoms that lie furthest from the defect. The atoms described are any hydroxyl's O, the nearest metal to any H on metal and, where electrons are trapped, the nearby metal or pair of metals whose spheres gain most s electrons in r²SCAN. Beside an H, those must also match the metals that hold the electrons in our DFT code. If that leaves no O or no metal, the most changed one is added, which is that within 4 Å whose 1s level the defect moves most, up or down. In, Ga and Zn count as bonded to O within 2.65, 2.35 and 2.5 Å, and to H within 2.45, 2.2 and 2.25, and H to O within 1.3.", "film's_making": "The film is modelled by 7 cubic, periodic and stoichiometric cells of 153 atoms, with no surface and no hydrogen of their own. A learned potential cooled each from a melt, at 30 K/ps from 1,900 to 700 K, at no pressure. Most compositions were cooled more slowly, but those like this one then tend to crystallise. 3 more of this film's cells were dropped for beginning to crystallise. r²SCAN relaxed the cells to zero pressure, though a cube keeps a shear stress of about 1 GPa, and aged them: it put a vacancy (neutral, and +2) or a proton at each O, or a hydride beside each metal atom, relaxed, undid that and relaxed again, and kept any form that was over 0.04 eV lower with no O–O or metal–metal bond. A wider search can still find lower ones. A sputtered or ALD film isn't made so, and its structure may differ.", "known_errors": "An initial-state shift can have the wrong sign beside a defect: in our first 450 or so defects, r²SCAN's hole added 0.4 to 1.0 eV at a hydroxyl, and took 0.3 to 1.0 eV from a metal with trapped electrons, 0.2 ± 0.1 from a hydride's metal and 0.1 ± 0.2 from an O beside a vacancy. Beside a charged defect that was alone, with no free carriers, the shifts would be roughly 0.2 eV higher for each positive charge and lower for each negative one, which can be 100% of them, and that isn't added. The few drawn atoms leave the zero of the shifts with a hole unsure by about 0.04 eV, or 8% of a shift of 0.5 eV. In five defects' cells, a cutoff of 600 eV or four k-points moved r²SCAN's shifts by at most 0.01 eV, or 2% of their mean size. Between gases, such shifts were within about 5% of those of PySCF with all electrons, though each metal had only two or three gases. No larger cell was tried, and no second code has repeated a film.", "lab_check": "Against hydroxyls' measured O 1s shifts in eight crystalline hydroxides and oxyhydroxides, r²SCAN's were 14% (0.16 eV) off on average, mostly too small, which passes our bar of 25%. LAK's and HSE06's were 12% off. In amorphous InGaZnO₄, ZnGa₂O₄ and ZnAl₂O₄, seven separations of O 1s from a metal's line, less the same in that metal's own oxide, were 92% (0.23 eV) off in r²SCAN, which misses that bar, though the sources themselves scatter by 0.1 to 0.3 eV. The shifts of metal–metal bonds in GaSe and InSe had the right sign and were 33% too small, but are too few for a test. No shift at a vacancy or a hydride was checked.", "series": "XPS shifts: added H atoms in amorphous In–Zn oxide (In:Zn = 1:3)", "cell": {"name": "cell 4, site 77, from a later search", "atoms_with_no_defect": "In18 Zn54 O81", "side_Å": 12.36, "film's_density_g/cm³": 6.03}, "charge": "+1", "hydrogen_is": "a hydroxyl", "atoms_within_4_Å_of_the_defect_or_described_below,_by_their_numbers_in_this_cell,_xyz_in_Å": "H 153: 0.00 0.00 0.00; O 130: 0.66 -0.23 -0.76; O 127: -0.93 0.58 0.98; Zn 55: -0.45 0.28 -2.34; Zn 20: 0.32 -2.16 -1.07; Zn 29: 0.55 1.60 1.81; Zn 50: 2.45 0.41 -0.18; O 77: 1.29 -1.84 1.45; In 8: -2.57 1.47 0.08; Zn 68: -1.76 -0.43 2.39; O 90: -2.35 0.71 -1.94; O 131: -0.84 -1.58 -2.69; O 103: 2.66 1.08 1.75; O 79: -1.55 3.17 -0.52; O 129: 0.86 3.32 1.03; O 81: 0.46 0.68 3.52; O 125: -1.02 -3.46 -0.48; In 12: 2.15 -0.62 2.90; O 140: 0.25 1.84 -3.16; O 88: 2.88 2.04 -1.07; O 136: 3.52 -1.21 -0.28; Zn 41: -0.29 3.33 -1.98; Zn 24: 2.68 -2.86 0.54", "about_this_form": ["The film doesn't go back once this defect is undone, so its changes include a lasting rearrangement."], "atoms": [{"line": "O 1s of atom 130", "is": "a hydroxyl's O", "neighbours_(and_how_many_O_each_metal_has)": "Zn at 1.99 Å (4 O), Zn at 1.99 Å (4 O), Zn at 1.99 Å (4 O); H at 1.033 Å", "from_the_defect_Å": 1.03, "in_the_perfect_film": "Zn at 1.96 Å (4 O), Zn at 1.98 Å (4 O), Zn at 2.00 Å (4 O), Zn at 2.00 Å (4 O)", "moved_from_there_Å": 0.49, "initial-state_shift_in_r²SCAN_eV": 0.34, "of_which_the_change_from_the_perfect_film_eV": 0.53, "shift_with_the_hole_eV": {"r²SCAN": 0.96, "LAK": 1.03, "HSE06": 0.93}}, {"line": "Zn 2p of atom 20", "is": "the most changed metal within 4 Å", "neighbours": "O at 1.95, 1.99, 2.04 and 2.07 Å; nearest metal Zn at 2.81 Å", "from_the_defect_Å": 2.44, "in_the_perfect_film": "O at 1.98, 1.99, 2.00 and 2.01 Å; nearest metal Zn at 2.81 Å", "moved_from_there_Å": 1.32, "initial-state_shift_in_r²SCAN_eV": 0.08, "of_which_the_change_from_the_perfect_film_eV": 0.35, "shift_with_the_hole_eV": {"r²SCAN": 0.11, "LAK": 0.13, "HSE06": 0.11}}], "other_atoms_within_4_Å": {"columns": "the atom (and its neighbours), its distance from the defect in Å, its initial-state shift in r²SCAN, and the change in that from the perfect film, in eV", "rows": ["O 127 (InZn2, was InZn3) 1.47 -0.30 0.13", "Zn 55 (4 O) 2.40 -0.19 -0.07", "Zn 29 (4 O) 2.47 0.03 0.03", "Zn 50 (4 O) 2.49 -0.26 0.12", "O 77 (InZn2, was InZn3) 2.67 -0.66 -0.62", "In 8 (5 O) 2.96 -0.03 0.18", "Zn 68 (4 O) 3.00 -0.38 -0.14", "O 90 (InZn3) 3.13 -0.24 0.07", "O 131 (Zn4) 3.23 -0.31 0.07", "O 103 (In2Zn2, was In2Zn) 3.36 0.03 0.27", "O 79 (InZn3) 3.57 -0.25 -0.35", "O 129 (Zn4) 3.58 -0.03 0.18", "O 81 (In2Zn2, was InZn3) 3.61 -0.42 -0.58", "O 125 (InZn3) 3.64 0.07 0.30", "In 12 (5 O) 3.66 -0.01 -0.23", "O 140 (InZn3) 3.67 0.29 0.16", "O 88 (InZn3) 3.69 -0.12 0.03", "O 136 (Zn4) 3.73 -0.20 0.08", "Zn 41 (4 O) 3.88 0.28 0.07", "Zn 24 (5 O) 3.96 -0.28 0.17"]}, "initial-state_shifts_in_r²SCAN_of_the_cell's_80_O_other_than_a_hydroxyl's": {"mean_change_from_the_perfect_film_of_the_12_within_4_Å_eV": -0.02, "greatest_eV": {"here": 0.48, "at_the_same_sites_in_the_perfect_film": 0.7}, "number_over_+0.8_eV": {"here": 0, "at_the_same_sites_in_the_perfect_film": 0}}, "rough_addition_to_the_shifts_beside_the_defect_if_it_were_alone,_with_no_background_or_free_carriers,_as_a_point_charge_in_the_film's_calculated_static_permittivity_eV": 0.2, "mean_seconds_for_one_hole_on_16_vCPUs,_with_the_last_two_starting_from_r²SCAN's_orbitals": {"the start in PBEsol": 188, "r²SCAN": 326, "LAK": 508, "HSE06": 2124}, "run_times": ["r²SCAN ground state, with core levels and field gradients, in VASP, 2 runs (153 to 154 atoms): 417 to 422 s each on 16 vCPUs (AMD EPYC, Intel Xeon).", "single points with a core hole in r²SCAN, then LAK, then HSE06, in VASP, 2 runs (154 atoms): 2,634 to 3,663 s each on 16 vCPUs (AMD EPYC).", "LAK ground state, with core levels and field gradients, in VASP (154 atoms): 458 s on 16 vCPUs (AMD EPYC).", "HSE06 ground state, with core levels and field gradients, in VASP (154 atoms): 2,530 s on 16 vCPUs (AMD EPYC)."]}